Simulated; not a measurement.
{"formula": "Lu5Sn3", "space_group": "P6_3/mcm", "property": "relaxed structure and ground state", "method": {"name": "BEEF-vdW", "program": "VASP 6.6.1", "in_general": "The crystal is relaxed with density functional theory in VASP, a plane-wave PAW code, using BEEF-vdW, a nonlocal van der Waals functional that was trained on molecules, solids and surfaces, with spin. DFT starts from a learned potential's guess (PET-MAD or PET-OMat) where that lies near the starting structure, and from the starting structure too where the guess goes far. A few collinear magnetic orders are tried wherever a moment survives, and the relaxation keeps the starting symmetry unless such an order lowers it. All this is at 0 K, for perfectly ordered crystals, without zero-point energy, spin–orbit coupling or a Hubbard U. VASP gives the energies, forces and stresses, and our own optimiser moves the atoms and the cell, with the stress corrected for the finite cutoff."}, "structure": {"cell": {"a": 8.797, "c": 6.394}, "sites": [["Lu", "4d", "1/3", "2/3", 0], ["Lu", "6g", 0.236, 0, 0.25], ["Sn", "6g", 0.6043, 0, 0.25]], "relaxed_in": "BEEF-vdW", "starting_structure": "a calculated one from the Materials Project", "before_relaxation": {"space_group": "P6_3/mcm", "cell": {"a": 8.708, "c": 6.368}, "sites": [["Lu", "4d", "1/3", "2/3", 0], ["Lu", "6g", 0.2373, 0, 0.25], ["Sn", "6g", 0.6054, 0, 0.25]]}}, "values": {"volume_Å3_per_atom": 26.79, "density_g_per_cm3": 9.54, "formation_energy_eV_per_atom": -0.603, "band_gap_eV": 0.0, "magnetic_order": "none"}, "notes_on_the_results": {"notes": ["Relaxed Lu₅Sn₃: space group P6_3/mcm, 16 atoms in the primitive cell, 26.79 Å³ per atom, 9.54 g/cm³", "Neighbours: Lu1 has 6 Sn at 3.14 Å and 8 Lu (2 at 3.20 and 6 at 3.79 Å). Lu2 has 5 Sn (2 at 3.03, 1 at 3.24 and 2 at 3.49 Å) and 10 Lu (2 at 3.60, 4 at 3.79 and 4 at 3.81 Å). Sn has 9 Lu at 3.03 to 3.49 Å. The shortest Sn–Sn distance is 3.69 Å.", "Formation energy: −0.603 eV per atom, from hcp Lu (space group P6_3/mmc) and grey Sn (space group Fd-3m).", "Magnetism: no moments. No lower state came from starting with parallel spins.", "Band gap (BEEF-vdW): none, so it is a metal. The density of states at the Fermi level, averaged over about 0.1 eV, is 0.58 per eV per atom."]}, "run_times": {"this_calculation": ["VASP, BEEF-vdW single point, 4 runs (16 atoms): from 82 s (12 k-points, spin-polarised, light settings) to 5.8 min (80 k-points, spin-polarised, light settings) on 32 vCPUs, summing to 11 min.", "The learned potential PET-OMat, finite-difference Hessian to precondition DFT's relaxation (16 atoms): 7 s on 4 vCPUs (AMD EPYC).", "VASP, BEEF-vdW relaxation (16 atoms, 80 k-points, 4 steps): 12 min on 32 vCPUs (AMD EPYC).", "VASP, BEEF-vdW single point with band energies (16 atoms, 150 k-points, bands at 47 k-points): 9.1 min on 32 vCPUs (Intel Xeon).", "Together these used 17 vCPU-hours."]}}